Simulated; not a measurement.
{"formula": "Ti6NbSb", "space_group": "Amm2", "property": "magnetic moments under pressure", "method": {"name": "r²SCAN, from cells of slightly less and more volume with the shape and atoms relaxed, at 0 K", "program": "dft", "known_error": "In our tests of r²SCAN on three strongly magnetic metals, the net moment's fall with pressure was within 12% of the measured one in two of them, but three times too small in YFe₂, and in 29 crystals whose d ln m/d ln V was 1 or more, another meta-GGA found no magnetic order in half, and typically differed by a factor of two in the rest."}, "notes": ["The values leave out spin–orbit coupling.", "The remaining notes are on the crystal's structure and ground state.", "r²SCAN can give a metal moments that are too large, or that the real one lacks, and can choose the wrong order."], "caution": "The crystal's structure or ground state is in some doubt; see the notes after the results.", "structure": {"cell": {"a": 4.508, "b": 6.71, "c": 9.391}, "sites": [["Ti", "2a", 0, 0, 0], ["Ti", "2b", 0.5, 0, 0.2249], ["Ti", "4d", 0, 0.2275, 0.245], ["Ti", "4e", 0.5, 0.241, 0.483], ["Nb", "2a", 0, 0, 0.4921], ["Sb", "2b", 0.5, 0, 0.7365]], "relaxed_in": "r²SCAN", "starting_structure": "a calculated one from the Alexandria database"}, "values": {"log_moment_slope_with_log_volume": 2.56, "hydrostatic_bulk_modulus_GPa": 114}, "ground_state": {"method": "r²SCAN", "program": "dft", "energy_above_hull_meV_per_atom": 43, "magnetic_order": "antiferromagnetic"}, "notes_on_the_results": {"notes": ["With 2% less and more volume (steps of 0.02 in ln V), and the shape and atoms relaxed, in the same magnetic order, the pressure changes by +2.37 and −2.18 GPa, which is a bulk modulus of 114 GPa. Each 1% of volume changes a by 0.41%, b by 0.23% and c by 0.36%.", "The integral of the spin density's size, which is 0.58 μB per atom, changes by −5.22% when squeezed and by +5.00% when stretched, so d ln m/d ln V is 2.56.", "The remaining notes are on the crystal's structure and ground state.", "In its magnetic order, a distortion strains the crystal by up to 0.2% and shifts atoms by up to 0.02 Å, which is averaged out in the structure that is given."]}, "run_times": {"this_property": ["r²SCAN relaxation in a fixed cell, 9 runs (16 atoms, 324 k-points, spin-polarised): from 80 s to 3.6 min (both of those: 4 steps) on 16 vCPUs, summing to 19 min."]}}